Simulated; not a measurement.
{"formula": "NbZnGa", "space_group": "Amm2", "property": "relaxed structure and formation energy", "method": {"name": "r²SCAN", "program": "dft", "known_error": "On alloys and other crystals with few anions or none in our tests, it missed measured formation enthalpies by 0.05 eV per atom and volumes by 1.5% on average. Its competing phases and elements may have used any of our builds. Put on one zero, their energies agreed within 0.13 meV per atom in nine of ten, but about one magnetic run in fifty ended in another state."}, "notes": ["A learned potential took the relaxation's first steps, and DFT finished it. No distortion of lower symmetry was looked for, except any that an order of spins or orbitals brings, so the crystal may be unstable against one.", "The hull is built from a list of measured and predicted phases of these elements, in the same method. Most of those were relaxed by a learned potential and then loosely by DFT, which in a few left the potential's cell as it was.", "In our tests the cohesive energies of 22 transition metals missed by 0.4 eV per atom on average, and a compound carries its elements' errors in proportion.", "The states at the Fermi level are averaged over about 0.1 eV.", "A label such as Nb1 counts that element's sites, in the structure's order.", "The formation energy is relative to bcc Nb, hcp Zn and α-Ga.", "Our list of phases has no other structure of this formula, so none was compared."], "values": {"formation_energy_eV_per_atom": -0.335, "energy_above_hull_meV_per_atom": 15, "cohesive_energy_eV_per_atom": 3.92, "band_gap_eV": 0.0, "states_at_fermi_level_per_eV_per_atom": 0.23, "unenhanced_sommerfeld_coefficient_mJ_per_K2_per_mol_of_atoms": 0.54, "density_g_per_cm3": 8.41, "volume_Å3_per_atom": 15.01, "magnetic_order": "none", "dimensions_of_bonding": 3, "is_polar": true, "nearest_neighbours_Å": {"Zn–Zn": 2.39, "Zn–Ga": 2.43, "Nb–Ga": 2.89}, "neighbours": {"Nb1": "5 Ga (1 at 2.89, 2 at 2.93 and 2 at 2.94 Å), 7 Zn at 2.94 to 2.97 Å and 4 Nb (1 at 3.03, 2 at 3.10 and 1 at 3.14 Å)", "Nb2": "7 Ga (2 at 2.91, 4 at 2.94 and 1 at 2.98 Å), 5 Zn (2 at 2.94, 2 at 2.97 and 1 at 2.99 Å) and 4 Nb (1 at 3.03, 1 at 3.06 and 2 at 3.10 Å)", "Zn1 and Zn3": "4 Zn at 2.39 to 2.62 Å, 2 Ga at 2.51 Å and 6 Nb at 2.94 to 2.99 Å [icosahedron]", "Zn2": "6 Ga (2 at 2.43, 2 at 2.56 and 2 at 2.57 Å) and 6 Nb (4 at 2.94 and 2 at 2.97 Å) [icosahedron]", "Ga1": "4 Zn (3 at 2.51 and 1 at 2.57 Å), 2 Ga at 2.63 Å and 6 Nb at 2.89 to 2.98 Å [icosahedron]", "Ga2": "2 Zn at 2.43 and 2.56 Å, 4 Ga (1 at 2.44, 1 at 2.59 and 2 at 2.63 Å) and 6 Nb (2 at 2.91 and 4 at 2.94 Å) [icosahedron]"}, "lowest_mixture_of_other_formulas": [{"formula": "NbZn2Ga", "space_group": "P4/mmm", "share_of_atoms": 0.667, "formation_energy_eV_per_atom": -0.314, "structure_is_from": "OQMD"}, {"formula": "Nb3Ga2", "space_group": "P4/mbm", "share_of_atoms": 0.208, "formation_energy_eV_per_atom": -0.449, "structure_is_from": "the Materials Project"}, {"formula": "NbGa2", "space_group": "Pnma", "share_of_atoms": 0.125, "formation_energy_eV_per_atom": -0.378, "structure_is_by_analogy": true}], "energy_above_that_mixture_meV_per_atom": 15}, "structure": {"cell": {"a": 8.325, "b": 5.025, "c": 8.61}, "sites": [["Nb", "4c", 0.1888, 0, 0], ["Nb", "4c", 0.3164, 0, 0.3297], ["Zn", "2a", 0, 0, 0.493], ["Zn", "2b", 0.5, 0, 0.8315], ["Zn", "4d", 0, 0.2392, 0.2526], ["Ga", "4c", 0.2418, 0, 0.668], ["Ga", "4e", 0.5, 0.2426, 0.075]], "relaxed_in": "r²SCAN", "before_relaxation": {"source": "a guess, made by putting other elements into another crystal's structure, and relaxing or resizing it with learned potentials", "space_group": "Amm2", "cell": {"a": 8.293, "b": 5.049, "c": 8.618}, "sites": [["Nb", "4c", 0.1867, 0, 0], ["Nb", "4c", 0.3179, 0, 0.3291], ["Zn", "2a", 0, 0, 0.4931], ["Zn", "2b", 0.5, 0, 0.8306], ["Zn", "4d", 0, 0.2385, 0.2531], ["Ga", "4c", 0.2435, 0, 0.668], ["Ga", "4e", 0.5, 0.2415, 0.0732]]}}, "notes_on_the_results": {"notes": ["The relaxed crystal is itself among the listed phases, one built by analogy with a form of NbZnAl.", "No lower state came from starting with parallel spins.", "It has no gap, as the valence and conduction bands overlap, by at least 0.55 eV."]}, "run_times": {"relaxation_and_ground_state": ["The learned potential PET-MAD, first guess at the structure, which DFT may not use (12 atoms): 14 s on 4 vCPUs (AMD EPYC).", "r²SCAN single point, 5 runs (12 atoms): from 14 s (180 k-points, light settings) to 36 s (180 k-points, spin-polarised, light settings) on 4 vCPUs (AMD EPYC), summing to 2.1 min.", "r²SCAN relaxation (12 atoms, 240 k-points, 5 steps): 10 s on 16 vCPUs (AMD EPYC).", "r²SCAN single point with band energies, 3 runs (12 atoms, 256 k-points): from 11 s (bands at 56 k-points) to 42 s (bands at 687 k-points) on 16 vCPUs (AMD EPYC), summing to 70 s.", "r²SCAN single point with band energies (12 atoms, 256 k-points, bands at 17 k-points): 25 s on 4 vCPUs (Intel Xeon).", "Together these used 32 vCPU-minutes."]}}